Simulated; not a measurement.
{"formula": "BaEr2CuO5", "space_group": "Pnma", "property": "a calculation that gave no result", "of": "the electronic and static permittivities, Born charges and optical vibrations at Γ", "method": {"name": "the dielectric response, starting from the crystal as relaxed in r²SCAN0", "program": "Our DFT code and perhaps 0.2.0", "in_general": "Perturbation theory gives the electronic permittivity and, except in most magnets, the Born charges. Where it can't take the ground state's functional, another stands in. Harmonic vibrations give the ions' part. Against measurements, r²SCAN's electronic permittivity was typically 5% off (HSE06's 2%), at worst 31% high or 66% low, and the top frequency 3%. Across 120 crystals, r²SCAN's static permittivity was typically 4% off below 20, and 21% above. Our DFT code gives the electrons' response and force constants. A repeat uses VASP. Our own scripts take slopes where runs give only forces or Berry phases, impose symmetry and sum rules, find the modes, and apply Gonze and Lee's formulas.", "caveats": ["Our PAW files hold the 4f electrons of Er in the core, as those of a trivalent ion, so its 4f moments and levels are left out unless a method treats that shell by name."]}, "notes": ["Its times may leave out other runs that it had begun."], "structure": {"cell": {"a": 12.011, "b": 5.593, "c": 7.037}, "sites": [["Ba", "4c", 0.0958, 0.25, 0.0703], ["Er", "4c", 0.2117, 0.25, 0.617], ["Er", "4c", 0.4261, 0.25, 0.8972], ["Cu", "4c", 0.34, 0.25, 0.287], ["O", "4c", 0.3988, 0.25, 0.5826], ["O", "8d", 0.0679, -0.006, 0.6639], ["O", "8d", 0.2276, 0.0037, 0.3576]], "relaxed_in": "r²SCAN0", "starting_structure": "a measured one from the Crystallography Open Database"}, "notes_on_the_results": {"notes": ["It was stopped before it finished."]}, "run_times": {"this_calculation": ["Our DFT code, r²SCAN single point, 2 runs (72 atoms, spin-polarised): 22 s (12 k-points) and 83 s (48 k-points) on 16 vCPUs (AMD EPYC).", "Our DFT code, r²SCAN relaxation (72 atoms, 12 k-points, spin-polarised, 6 steps): 46 s on 16 vCPUs (AMD EPYC).", "Our DFT code, r²SCAN single point with band energies, 3 runs (72 atoms, 48 k-points, spin-polarised): from 2.1 min (bands at 22 k-points) to 3.3 min (bands at 55 k-points) on 16 vCPUs, summing to 8.0 min.", "Our DFT code, r²SCAN finite-difference Γ-point phonons with their ground state, unfinished (72 atoms, 16 k-points, spin-polarised): 5.4 h on 16 vCPUs (Intel Xeon).", "Together these used 89 vCPU-hours."]}}